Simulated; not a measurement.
{"title": "H* + H* → H₂(g), at neighbouring atoms of two dimers in one row (Ge–H and Ge–H) on H-covered Si(001)-2×1, with its top two layers of Ge", "sort": "recombinative desorption", "process": "epitaxy on Si from the vapour, or its doping, pretreatment or contamination", "equation": "H* + H* → H₂(g)", "surface": "H-covered Si(001)-2×1, with its top two layers of Ge: rows of dimers, eight to a cell. Each dangling bond bears H. The site is neighbouring atoms of two dimers in one row (Ge and Ge), which each bear H. In the equation, * marks a group on the surface.", "series": [{"series": "recombinative desorption, as the top layers change (reaction: H* + H* → H₂(g); crystal: Si; face: (001)-2×1; cover of the other sites: H; site: neighbouring atoms of two dimers in one row)", "what_changes": "the top layers", "here": "with its top two layers of Ge, at neighbouring atoms of two dimers in one row (Ge–H and Ge–H)"}, {"series": "recombinative desorption, as the site changes (reaction: H* + H* → H₂(g); crystal: Si; face: (001)-2×1; cover of the other sites: H; top layers: with its top two layers of Ge)", "what_changes": "the site", "here": "at neighbouring atoms of two dimers in one row (Ge–H and Ge–H)"}, {"series": "recombinative desorption, as the cover of the other sites changes (reaction: H* + H* → H₂(g); crystal: Si; face: (001)-2×1; top layers: with its top two layers of Ge; at neighbouring atoms of two dimers in one row (Ge–H and Ge–H))", "what_changes": "the cover of the other sites", "here": "H"}, {"series": "recombinative desorption, as the reaction changes (crystal: Si; face: (001)-2×1; cover of the other sites: H; site: neighbouring atoms of two dimers in one row; top layers: with its top two layers of Ge)", "what_changes": "the reaction", "here": "H* + H* → H₂(g), at neighbouring atoms of two dimers in one row (Ge–H and Ge–H)"}], "method": {"slab": "The slab has 7 atomic layers, and was built at the bulk's r²SCAN+rVV10 lattice constants. Its lowest two layers are held, as is the underside's ending of H. The top's reconstruction and cover were chosen, and weren't tested against others. For this record DFT relaxed all but the 64 held atoms of the slab's 160 (Ge₃₂Si₈₀H₄₈), in a periodic cell of 15.37 by 15.37 Å at 90° (2.36 nm²) that is 22.5 Å high.", "dft": "Plane-wave PAW DFT in our DFT code, with a cutoff of 510 eV (around which the plane waves fade out), the single k-point (0.25, 0.25), Gaussian smearing of 0.02 eV and a dipole correction. Each gas is one molecule in a box, at the same cutoff. Structures were converged on r²SCAN+rVV10's own forces, to 0.03 eV/Å unless a doubt says otherwise, by our optimiser, in which a learned potential only chooses the next point. Each energy is then a single point with a search for lower electronic states, magnetic ones included. The values in HSE06-D3(BJ), rev-vdW-DF2 and RPBE are such single points on r²SCAN+rVV10's structures, and not those methods' own minima or saddles. RPBE has no dispersion term, so can put a state that dispersion binds, as it does a large adsorbed molecule, far too high.", "search": "Paths were searched with the potential PET-MAD (PET-MAD-S 1.6, learned from r²SCAN without spin), with D3(BJ) added. From 1 choice of reacting atoms it relaxed 95 poses with the bonds half made, tried to climb from 1 of them to saddles, and drove the bonds from 10 other starts, and found 11 paths, repeats included. One of the lowest paths was then tried in DFT. Each saddle has a negative curvature in DFT, and was followed down on both sides. A lower path, or another reaction altogether, may exist.", "clusters": "A value “on a cluster” is the slab's in HSE06-D3(BJ), plus the named method's less HSE06-D3(BJ)'s on H16Ge8Si, which is cut from each structure around the reacting atoms, with H on its 12 cut bonds. A gas is its own cluster. Those runs are our DFT code's, all-electron and scalar-relativistic, with the functionals in x2c-TZVPPall with added diffuse functions, and with no counterpoise correction. Whatever the cluster leaves out, such as most of a molecule's binding by dispersion, stays the hybrid's. As a test of the cut, the change from r²SCAN+rVV10 to HSE06-D3(BJ) in the reaction energy differs by 0.04 eV between cluster and slab, or 2% of that value.", "zero_point_terms": "They are harmonic, from the vibrations of 11 atoms at and around the reacting bonds, with all the others held. Each is for r²SCAN+rVV10's own states, and needn't suit a method whose value is between others."}, "known_errors": ["This sort of step missed our check against measurements. Against 6 measured barriers to the desorption of H₂ from Si, Ge and diamond, and of HCl and HBr from Ge, with zero-point terms added and the lowest of our mechanisms for each, r²SCAN+rVV10 was off by 0.33 eV on average (15% of their mean size), and too high in 4. On the same structures the error was 0.34 eV (15%) in HSE06-D3(BJ), 0.43 eV (19%) in rev-vdW-DF2, 0.49 eV (21%) in RPBE. Of 8 differences over 0.3 eV between those cases, r²SCAN+rVV10 had the right sign in 8, and was off by 0.63 eV (39%) on average. Most of the references rest on desorption peaks with an assumed prefactor, and are uncertain by about 15%. The largest misses, on diamond, are each for one mechanism. ", "In 94 random steps of this kind, a second search with two to four times the tries found a path more than 0.1 eV lower, or one with no barrier, in 6, where barriers averaged 1.0 eV. Six slower ones hadn't ended, and neither search can find a mechanism that wasn't among its routes.", "On our structures, mostly of non-metals, VASP's single points repeated 133 of r²SCAN+rVV10's barriers to 0.008 eV on average (1% of their mean size), and 159 reaction energies to 0.012 eV (1%). A finer k-mesh moved such values by under 0.01 eV on average (under 1%), and by 0.17 eV at most.", "Energies are electronic ones, extrapolated to no smearing, with no zero-point, thermal or entropy terms and no spin–orbit coupling. They hold for this slab and coverage, and the slab's size wasn't varied for this case."], "reacting_bonds": {"site_and_mechanism": "the two groups join and leave", "bonds_to_form": ["H159–H160"], "bonds_to_break": ["Ge11–H159", "Ge15–H160"]}, "outcome": "One saddle was found on the path. The path's largest rise is from the surface before the step to the products apart.", "values": [{"quantity": "barrier", "definition": "The energy of the saddle less that of the surface before the step.", "eV": {"r²SCAN+rVV10": 1.69, "HSE06-D3(BJ)": 1.72, "rev-vdW-DF2": 1.31, "RPBE": 1.37, "ωB97M-V on a cluster": null}, "agreement": "The slab's 3 methods with dispersion span 0.41 eV, or 24% of r²SCAN+rVV10's value.", "zero_point_term_to_add_eV": {"r²SCAN+rVV10": -0.07}}, {"quantity": "reverse barrier", "definition": "The energy of the saddle less that of the path's end.", "eV": {"r²SCAN+rVV10": 0.01, "HSE06-D3(BJ)": 0.02, "rev-vdW-DF2": -0.07, "RPBE": -0.01, "ωB97M-V on a cluster": null}, "agreement": "The slab's 3 methods with dispersion lie on both sides of zero, and span 0.09 eV.", "zero_point_term_to_add_eV": {"r²SCAN+rVV10": 0.02}}, {"quantity": "largest rise", "definition": "Each method's own largest rise from one state to a later one, between the reactants and the products, among the states that it calculated. In r²SCAN+rVV10 it's from the surface before the step to the products apart.", "eV": {"r²SCAN+rVV10": 1.72, "HSE06-D3(BJ)": 1.74, "rev-vdW-DF2": 1.38, "RPBE": 1.37, "ωB97M-V on a cluster": 1.86}, "agreement": "The slab's 3 methods with dispersion span 0.36 eV, or 21% of r²SCAN+rVV10's value.", "zero_point_term_to_add_eV": {"r²SCAN+rVV10": -0.14}}, {"quantity": "reaction energy", "definition": "The energy of the products apart less that of the surface before the step. It's negative where the step releases energy. The surface after is the lowest of 3 relaxed forms.", "eV": {"r²SCAN+rVV10": 1.72, "HSE06-D3(BJ)": 1.74, "rev-vdW-DF2": 1.26, "RPBE": 1.15, "ωB97M-V on a cluster": 1.86}, "agreement": "The slab's 3 methods with dispersion agree on the sign, and span 0.48 eV, or 28% of r²SCAN+rVV10's value. RPBE, without dispersion, has the same sign as r²SCAN+rVV10.", "zero_point_term_to_add_eV": {"r²SCAN+rVV10": -0.14}}, {"quantity": "reaction energy before anything leaves", "definition": "The energy of the path's end less that of the surface before the step.", "eV": {"r²SCAN+rVV10": 1.68, "HSE06-D3(BJ)": 1.71, "rev-vdW-DF2": 1.38, "RPBE": 1.37, "ωB97M-V on a cluster": null}, "agreement": "The slab's 3 methods with dispersion agree on the sign, and span 0.33 eV, or 20% of r²SCAN+rVV10's value. RPBE, without dispersion, has the same sign as r²SCAN+rVV10.", "zero_point_term_to_add_eV": {"r²SCAN+rVV10": -0.1}}, {"quantity": "desorption energy of what leaves", "definition": "The energy of the products apart less that of the path's end. It includes the surface's relaxation afterwards, and no barrier to it was searched for.", "eV": {"r²SCAN+rVV10": 0.04, "HSE06-D3(BJ)": 0.03, "rev-vdW-DF2": -0.12, "RPBE": -0.23, "ωB97M-V on a cluster": null}, "agreement": "The slab's 3 methods with dispersion disagree on the sign, and span 0.16 eV. RPBE, without dispersion, has the opposite sign to r²SCAN+rVV10.", "zero_point_term_to_add_eV": {"r²SCAN+rVV10": -0.04}}], "rate_constants": {"about": "log₁₀ of rates in s⁻¹ over one saddle at one site, by harmonic transition-state theory. Each takes its method's energies, and r²SCAN+rVV10's quantum vibrations of the atoms that the zero-point terms cover, with those under 50 cm⁻¹ raised to that. The spread is that of the methods with dispersion. It isn't the whole error, since tunnelling, other paths, anharmonic motion and the other atoms' entropy are left out. None is given where a barrier is too low for the theory, or from a molecule that the method binds by under 3kT. They haven't been checked against measurements, and aren't rates of growth or etching.", "tables": [{"of": "From the surface before the step over the saddle.", "rates": [{"celsius": 400, "log10_per_second": {"r²SCAN+rVV10": 2.0, "HSE06-D3(BJ)": 1.7, "rev-vdW-DF2": 4.7, "RPBE": 4.4}, "spread_in_decades": 3.0}, {"celsius": 600, "log10_per_second": {"r²SCAN+rVV10": 4.9, "HSE06-D3(BJ)": 4.7, "rev-vdW-DF2": 7.0, "RPBE": 6.7}, "spread_in_decades": 2.3}, {"celsius": 800, "log10_per_second": {"r²SCAN+rVV10": 6.7, "HSE06-D3(BJ)": 6.5, "rev-vdW-DF2": 8.5, "RPBE": 8.2}, "spread_in_decades": 2.0}, {"celsius": 1000, "log10_per_second": {"r²SCAN+rVV10": 8.0, "HSE06-D3(BJ)": 7.8, "rev-vdW-DF2": 9.5, "RPBE": 9.2}, "spread_in_decades": 1.7}]}]}, "notes": ["ωB97M-V on a cluster gave no energy for the saddle and the path's end. A closed shell or a doublet on the cluster can't stand for the slab's spin."], "states": {"about": "All of these are r²SCAN+rVV10's, unless a key names another method. An atom's number is its place in the cell, and a bonded neighbour is any atom within about 1.3 times the sum of the covalent radii, which at a saddle can be a mere contact. Energies count from the surface before the step, with any arriving gas far away. An imaginary wavenumber is from DFT's curvature along a direction that the optimiser's model gave, so its size is a lower limit. Stiff vibrations are the harmonic ones above 1300 cm⁻¹, of the atoms around the reacting bonds alone. Bader's charges are left out where their basins were doubtful, and on a slab with covalent bonds between like atoms, where their signs can mislead. Löwdin's are on another scale, and are too positive by the electrons that their orbitals miss, as their mean shows. Atoms' moments are Hirshfeld's. A slab's gap and edges are those of the whole thin slab at its k-points, surface states and underside included, so they aren't the material's own. Those points omit Γ, so they can overstate even the slab's gap, and serve only to compare states. Where a molecule has no bound empty level, its LUMO is a state of its box. The dipole is the whole cell's, and is positive where its positive end is on top.", "in_order": [{"state": "the surface before the step", "is": "a minimum", "energy_eV": 0.0, "lengths_Å": {"H159–H160": 3.85, "Ge11–H159": 1.54, "Ge15–H160": 1.54}, "stiff_vibrations_per_cm": [2060, 2062, 2064, 2069], "bonded_neighbours_Å": {"Ge11": "H159 1.54, Ge23 2.41, Ge27 2.41, Ge12 2.48", "Ge15": "H160 1.54, Ge31 2.41, Ge27 2.41, Ge16 2.47", "H159": "Ge11 1.54", "H160": "Ge15 1.54"}, "loewdin_charges_e": {"Ge11": 0.1, "Ge15": 0.1, "H159": -0.02, "H160": -0.02, "mean of all atoms": 0.04}, "gap_eV": {"r²SCAN+rVV10": 1.86, "HSE06-D3(BJ)": 2.29}, "band_edges_from_the_vacuum_eV": {"r²SCAN+rVV10": {"highest_filled": -5.06, "lowest_empty": -3.2}, "HSE06-D3(BJ)": {"highest_filled": -5.26, "lowest_empty": -2.97}}, "dipole_e_Å": 0.27}, {"state": "the path's start", "is": "a minimum", "energy_eV": 0.0, "lengths_Å": {"H159–H160": 3.84, "Ge11–H159": 1.54, "Ge15–H160": 1.54}}, {"state": "the saddle", "is": "a saddle", "energy_eV": 1.69, "lengths_Å": {"H159–H160": 0.78, "Ge11–H159": 2.41, "Ge15–H160": 2.42}, "angles_deg": {"Ge11–H159–H160": 129, "Ge15–H160–H159": 128}, "imaginary_wavenumber_per_cm": 161, "stiff_vibrations_per_cm": [2057, 2061, 3625], "bonded_neighbours_Å": {"Ge11": "Ge27 2.41, Ge23 2.43, Ge12 2.50", "Ge15": "Ge27 2.41, Ge31 2.43, Ge16 2.50", "H159": "H160 0.78", "H160": "H159 0.78"}, "loewdin_charges_e": {"Ge11": 0.02, "Ge15": 0.03, "H159": 0.02, "H160": 0.02, "mean of all atoms": 0.04}, "moments_muB": {"cell": 0.0, "Ge15": -0.28, "Ge11": 0.28}, "gap_eV": {"r²SCAN+rVV10": 0.96, "HSE06-D3(BJ)": 1.33}, "dipole_e_Å": 0.23}, {"state": "the path's end", "is": "a minimum", "energy_eV": 1.68, "lengths_Å": {"H159–H160": 0.75, "Ge11–H159": 2.95, "Ge15–H160": 2.97}, "stiff_vibrations_per_cm": [2059, 2063, 4285], "bonded_neighbours_Å": {"Ge11": "Ge27 2.41, Ge23 2.42, Ge12 2.50", "Ge15": "Ge27 2.41, Ge31 2.42, Ge16 2.50", "H159": "H160 0.75", "H160": "H159 0.75"}, "loewdin_charges_e": {"Ge11": 0.03, "Ge15": 0.02, "H159": 0.03, "H160": 0.03, "mean of all atoms": 0.04}, "moments_muB": {"cell": 0.0, "Ge15": -0.45, "Ge11": 0.45}, "gap_eV": {"r²SCAN+rVV10": 0.98, "HSE06-D3(BJ)": 1.33}, "dipole_e_Å": 0.24}, {"state": "the surface after the step", "is": "a minimum", "stiff_vibrations_per_cm": [2031, 2071], "bonded_neighbours_Å": {"Ge11": "Ge27 2.47, Ge23 2.49, Ge12 2.56", "Ge15": "Ge27 2.38, Ge31 2.39, Ge16 2.48"}, "loewdin_charges_e": {"Ge11": -0.1, "Ge15": 0.21, "mean of all atoms": 0.04}, "gap_eV": {"r²SCAN+rVV10": 0.86, "HSE06-D3(BJ)": 1.24}, "band_edges_from_the_vacuum_eV": {"r²SCAN+rVV10": {"highest_filled": -5.03, "lowest_empty": -4.17}, "HSE06-D3(BJ)": {"highest_filled": -5.2, "lowest_empty": -3.96}}, "dipole_e_Å": 0.21}, {"state": "the leaving gas", "is": "a molecule of H₂", "lengths_Å": {"H159–H160": 0.74}, "stiff_vibrations_per_cm": [4429], "bonded_neighbours_Å": {"H159": "H160 0.74", "H160": "H159 0.74"}, "loewdin_charges_e": {"H159": 0.04, "H160": 0.04, "mean of all atoms": 0.04}, "homo_lumo_gap_eV": {"r²SCAN+rVV10": 10.91, "HSE06-D3(BJ)": 11.49}}]}, "structures": {"about": "Positions in Å of the reacting groups and the atoms that hold them, with the vacuum along +z. The slab is periodic in its plane, so two bonded atoms may be printed a cell apart. The minima and saddles are r²SCAN+rVV10's.", "the path's start": "Ge11 8.37 7.69 15.12; Ge12 10.85 7.69 15.12; Ge15 8.37 11.53 15.12; Ge16 10.85 11.53 15.12; Ge23 7.77 5.77 13.80; Ge27 7.77 9.61 13.80; Ge31 7.77 13.45 13.80; H159 7.78 7.69 16.54; H160 7.78 11.53 16.54", "the saddle": "Ge11 8.36 7.71 15.15; Ge12 10.86 7.69 15.12; Ge15 8.36 11.50 15.12; Ge16 10.86 11.53 15.12; Ge23 7.76 5.77 13.81; Ge27 7.76 9.60 13.78; Ge31 7.76 13.45 13.81; H159 7.95 9.22 16.98; H160 7.94 10.00 16.98", "the path's end": "Ge11 8.37 7.68 15.13; Ge12 10.87 7.68 15.12; Ge15 8.36 11.54 15.14; Ge16 10.86 11.54 15.12; Ge23 7.76 5.76 13.79; Ge27 7.75 9.61 13.83; Ge31 7.76 13.45 13.79; H159 7.65 9.21 17.54; H160 7.65 9.96 17.55"}, "run_times": ["relaxations with the learned potential PET-MAD and D3(BJ) (160 atoms): 31 s on 8 vCPUs (AMD EPYC).", "search for the step's paths with the learned potential PET-MAD and D3(BJ) (160 atoms): 506 s on 16 vCPUs (Intel Xeon).", "r²SCAN+rVV10 relaxation in our DFT code, with the learned potential PET-MAD choosing the steps, 6 runs (158 to 160 atoms): 78 to 1,070 s each on 16 vCPUs (AMD EPYC, Intel Xeon).", "r²SCAN+rVV10 single point in our DFT code, with a search for lower electronic states, 9 runs (158 to 160 atoms): 161 to 603 s each on 16 vCPUs (AMD EPYC, Intel Xeon).", "r²SCAN+rVV10 search for saddles and their ends in our DFT code, with the learned potential PET-MAD choosing the steps (160 atoms): 2,033 s on 16 vCPUs (AMD EPYC).", "r²SCAN+rVV10 relaxation of a molecule in our DFT code, with the learned potential PET-MAD choosing the steps (2 atoms): 19 s on 8 vCPUs (Intel Xeon).", "r²SCAN+rVV10 single point of a molecule in our DFT code, with a search for lower electronic states (2 atoms): 44 s on 8 vCPUs (Intel Xeon).", "rev-vdW-DF2 single point of a molecule in our DFT code, with a search for lower electronic states (2 atoms): 36 s on 8 vCPUs (Intel Xeon).", "RPBE single point of a molecule in our DFT code, with a search for lower electronic states (2 atoms): 9 s on 8 vCPUs (AMD EPYC).", "HSE06-D3(BJ) single point of a molecule in our DFT code, with a search for lower electronic states (2 atoms): 14 s on 8 vCPUs (AMD EPYC).", "rev-vdW-DF2 single point in our DFT code, with a search for lower electronic states (160 atoms): 74 s on 16 vCPUs (AMD EPYC).", "RPBE single point in our DFT code, with a search for lower electronic states (160 atoms): 81 s on 16 vCPUs (AMD EPYC).", "HSE06-D3(BJ) single point in our DFT code, with a search for lower electronic states (160 atoms): 28 s on one H200.", "rev-vdW-DF2 single points on 3 structures in our DFT code, with a search for lower electronic states (160 atoms): 657 s on 16 vCPUs (AMD EPYC).", "RPBE single points on 3 structures in our DFT code, with a search for lower electronic states (160 atoms): 461 s on 16 vCPUs (AMD EPYC).", "HSE06-D3(BJ) single points on 3 structures in our DFT code, with a search for lower electronic states (160 atoms): 70 s on one H200.", "r²SCAN+rVV10 force constants by finite differences in our DFT code, 4 runs (158 to 160 atoms): 990 to 10,156 s each on 16 vCPUs (AMD EPYC, Intel Xeon).", "r²SCAN+rVV10 force constants by finite differences in our DFT code (2 atoms): 33 s on 8 vCPUs (AMD EPYC).", "single points of a molecule or a capped cluster in HSE06-D3(BJ), ωB97M-V, r²SCAN+rVV10, in a triple-zeta basis, in our DFT code, 3 runs (2 to 25 atoms): 5 to 82 s each on 8 vCPUs (AMD EPYC, Intel Xeon)."]}